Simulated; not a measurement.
{"formula": "YCoZn4", "space_group": "F-43m", "property": "magnetic ground state among collinear orders", "method": {"name": "r²SCAN", "program": "dft", "known_error": "On metals of V to Ni other than oxides and halides in our tests, it told rightly whether a magnet has a net moment or is an antiferromagnet in 82 of 96, made strong magnets' net moments 14% too large on average, and gave moments to 13 of 22 that have no magnetic order. Its competing phases and elements may have used any of our builds. Put on one zero, their energies agreed within 0.13 meV per atom in nine of ten, but about one magnetic run in fifty ended in another state."}, "notes": ["The moments are spins alone, and a site's is that within a sphere whose radius is about 0.4 of its atom's shortest bond.", "r²SCAN puts the magnetic metals Cr, Fe and Co too low in energy beside many of their compounds, so one that has been made can seem unstable, most of all where that element is among its competing phases.", "Plain r²SCAN's moments in the antiferromagnetic metals that we tested were about right where the measured ones are large, but 1 to 2 μB too high where those are about 2 μB or less. Plain r²SCAN also gives moments, small or large, to many metals that have no magnetic order."], "caution": "Some of these results are doubtful; see the notes after them.", "values": {"magnetic_order": "antiferromagnetic", "kind_of_order_is_decided_in_this_method": true, "net_moment_μB_per_formula_unit": 0.0, "site_moments_μB": {"Y": [0.04, -0.04], "Co": [1.5, -1.5]}, "list_of_orders": [{"order": "the ground state's order (spins opposed in half of the Co–Co pairs at 5.10 Å and all at 7.21 Å)", "energy_meV_per_magnetic_atom": -93}, {"order": "spins opposed in 2/3 of the Co–Co pairs at 5.10 Å and 1/3 at 7.21 Å", "energy_meV_per_magnetic_atom": -46}, {"order": "spins opposed in 2/3 of the Co–Co pairs at 5.10 Å and none at 7.21 Å", "energy_meV_per_magnetic_atom": -14.4}, {"order": "parallel spins", "energy_meV_per_magnetic_atom": 0}]}, "structure": {"cell": {"a": 7.193}, "sites": [["Y", "4a", 0, 0, 0], ["Co", "4c", 0.25, 0.25, 0.25], ["Zn", "16e", 0.6239, 0.6239, 0.6239]], "relaxed_in": "r²SCAN", "starting_structure": "a calculated one from the Alexandria database"}, "ground_state": {"method": "r²SCAN", "program": "dft", "energy_above_hull_meV_per_atom": 126}, "notes_on_the_results": {"notes": ["By their coarse meshes of k-points, the list's energies can be several meV off.", "Spins are opposed in half of the Co–Co pairs at 5.09 Å and in all at 7.19 Å. The spins form alternating (111) layers, 4.2 Å apart.", "This is the lowest state found from five collinear starts. The list's distances and energies, per Co, are from rougher runs with fewer k-points, on the structure relaxed from parallel spins. With the two compared states relaxed and with the full k-points, this state lies 89 meV per Co below parallel spins. The list leaves out the state without moments, which lies at +55.", "In its magnetic order, a distortion strains the crystal by up to 0.5%, which is averaged out in the structure that is given."]}}